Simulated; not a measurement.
{"formula": "La2YIr", "space_group": "Pnma", "property": "plasma frequency and Fermi velocity", "method": {"name": "r²SCAN", "program": "The DFT code and BoltzTraP2 26.3.1", "known_error": "In our tests on 28 metals, its plasma frequencies missed the measured ones by 13% in the median and were mostly too high, most of all in the magnets Fe and FeSn, at 1.7 and 2.6 times the measured."}, "notes": ["BoltzTraP2 interpolated the bands from 525 irreducible k-points. The sums over the Fermi surface are at 300 K, without spin–orbit coupling. The plasma frequency is Drude's, unscreened. All electrons are taken to have one mean free path λ, which isn't calculated. Correlations that make electrons heavier are left out.", "These are the figures of the magnetic order that is given, and can change much with that order."], "caution": "The crystal's structure or ground state is in some doubt; see the notes after the results.", "values": {"plasma_frequency_eV": 1.99, "rms_fermi_velocity_1e5_m_per_s": 2.31, "resistivity_times_mean_free_path_1e-16_ohm_m2": 31.1, "lowest_plasma_frequency_eV": 1.87, "highest_plasma_frequency_eV": 2.06, "resistivity_times_mean_free_path_along_best_axis_1e-16_ohm_m2": 28.7, "resistivity_times_mean_free_path_along_worst_axis_1e-16_ohm_m2": 34.7, "spin_polarisation_of_current_percent": 6}, "structure": {"cell": {"a": 7.351, "b": 10.244, "c": 6.459}, "sites": [["La", "8d", 0.1703, 0.0696, 0.1779], ["Y", "4c", 0.0425, 0.25, 0.6602], ["Ir", "4c", 0.376, 0.25, 0.4432]], "relaxed_in": "r²SCAN", "starting_structure": "a calculated one from the Alexandria database"}, "ground_state": {"method": "r²SCAN", "program": "dft", "energy_above_hull_meV_per_atom": 29, "magnetic_order": "ferromagnetic", "kind_of_order_is_decided_in_this_method": false}, "notes_on_the_results": {"notes": ["The plasma frequency is 2.06 eV along a, 2.04 along c and 1.87 along b, with a root mean square of 1.99.", "The resistivity times λ is 28.7 × 10⁻¹⁶ Ω m² along c, 30.3 along a and 34.7 along b, with a harmonic mean of 31.1.", "The mean plasma frequency is 1.45 eV for the majority spin and 1.37 eV for the minority spin, which add in squares. In these sums the two spins have 0.40 and 0.46 states per eV and atom, with root-mean-square velocities of 2.46 and 2.17 × 10⁵ m/s. With one relaxation time, the current's spin polarisation is 6%, in favour of the majority spin.", "The remaining notes are on the crystal's structure and ground state.", "The magnetic order is undecided, since a rougher run with opposed spins, which are slight within the atomic spheres, ended near or below parallel spins and wasn't followed up. DFT often gives a metal weak moments that the real one lacks, so this one's may not be real."]}, "run_times": {"this_property": ["r²SCAN single point with band energies, 8 runs (16 atoms, 200 k-points, spin-polarised): from 81 s (bands at 42 k-points) to 3.1 min (bands at 320 k-points) on 16 vCPUs (AMD EPYC), summing to 18 min.", "BoltzTraP2, band interpolation and Boltzmann transport, 4 runs (16 atoms): from 4 s (25 bands, 42 irreducible k-points) to 7 s (26 bands, 525 irreducible k-points) on 4 vCPUs (AMD EPYC), summing to 20 s.", "Together these used 4.7 vCPU-hours."]}}